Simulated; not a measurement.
{"formula": "ZnS", "space_group": "F-43m", "property": "a dopant's or impurity's charge states, levels and formation energy", "of": {"defect": "interstitial C"}, "series": ["Guests between the atoms in ZnS (F-43m)", "C between the atoms in different crystals"], "results": {"r²SCAN": {"method": {"name": "r²SCAN supercell at one k-point, searched from several starting structures in PBEsol, corrected for its size, and set against HSE06's band edges, with the energies of the states that are stable or nearly so from a larger supercell of 128 atoms", "program": "VASP 6.6.1 for the supercells and the alignment of the band edges, and our DFT code for the host's permittivities, gap in HSE06 and competing phases, with our own scripts for the search, the relaxations and the size correction", "known_error": "As it's run here, against 10 measured levels of interstitials (all in Si or Ge), this method was 0.08 eV off on average, or 7% of the gap (18% at worst), where guessing mid-gap is 27% off. Any that it didn't find in the gap (2) count as at its edge. That passed our mark. The tests of the method as it's run here weren't blind: the calculation, and our rules for which values count, were refined after results on those cases had been seen, though nothing was fitted to them. Formation energies were checked only for 8 interstitial 3d metals in Si, and were 0.43 eV (16%) from measured ones on average, and mostly too low.", "formation_energies": "They are VASP's, all raised by 0.04 eV, which is our DFT code's difference from it on single points at a charge of 0, each with its own elements. That is because VASP's PAW files here are lighter."}, "values": {"host_band_gap_in_HSE06_eV": 3.38, "stable_charges": [3, 2, 1, 0, -1, -2], "transition_levels": [{"charges": "+3/+2", "above_valence_band_eV": 0.35, "below_conduction_band_eV": 3.03}, {"charges": "+2/+1", "above_valence_band_eV": 0.54, "below_conduction_band_eV": 2.84}, {"charges": "+1/0", "above_valence_band_eV": 1.38, "below_conduction_band_eV": 1.99}, {"charges": "0/-1", "above_valence_band_eV": 2.62, "below_conduction_band_eV": 0.76}, {"charges": "-1/-2", "above_valence_band_eV": 3.06, "below_conduction_band_eV": 0.32}], "formation_energy_with_fermi_level_at_valence_band_top_eV": {"+4": 3.16, "+3": 3.16, "+2": 3.51, "+1": 4.05, "0": 5.43, "-1": 8.05, "-2": 11.11}, "formation_energy_with_fermi_level_in_mid_gap_eV": 5.43, "growth_for_these_energies": {"favours_the_defect": "most", "chemical_potentials_from_elements_at_0_K_eV": {"C": 0.0}, "in_equilibrium_with": ["elemental C"]}, "unpaired_electrons": {"+3": 1, "+2": 0, "+1": 1, "0": null, "-1": 1, "-2": 0}}, "bader_charges": {"method": "Bader's partition of r²SCAN's density in our DFT code, on VASP's structures and spins, in units of e. They are usually much smaller than formal charges.", "by_the_cell's_charge": {"+3": {"guest": -0.43, "nearest_neighbours": [{"element": "S", "count": 3, "mean_charge": -0.37, "in_the_perfect_crystal": -0.97}]}, "+2": {"guest": -0.53, "nearest_neighbours": [{"element": "Zn", "count": 1, "mean_charge": 0.97, "in_the_perfect_crystal": 0.97}, {"element": "S", "count": 2, "mean_charge": -0.28, "in_the_perfect_crystal": -0.97}]}, "+1": {"guest": -0.97, "nearest_neighbours": [{"element": "S", "count": 1, "mean_charge": 0.33, "in_the_perfect_crystal": -0.97}]}, "0": {"guest": -0.79, "nearest_neighbours": [{"element": "Zn", "count": 2, "mean_charge": 0.98, "in_the_perfect_crystal": 0.97}, {"element": "S", "count": 1, "mean_charge": -0.28, "in_the_perfect_crystal": -0.97}]}, "−1": {"guest": -1.02, "nearest_neighbours": [{"element": "Zn", "count": 3, "mean_charge": 0.95, "in_the_perfect_crystal": 0.97}, {"element": "S", "count": 1, "mean_charge": -0.37, "in_the_perfect_crystal": -0.97}]}, "−2": {"guest": -1.1, "nearest_neighbours": [{"element": "Zn", "count": 3, "mean_charge": 0.9, "in_the_perfect_crystal": 0.97}, {"element": "S", "count": 1, "mean_charge": -0.59, "in_the_perfect_crystal": -0.97}]}}}, "second_code": {"method": "Our DFT code repeated the stable states in r²SCAN as single points on VASP's structures and spins, with its own PAW files and its own energies of the elements. It then searched each for a lower electronic state, with the spin free and the atoms held. The structures, the band edges, any change in a larger supercell and any hydrogen-like estimate are taken from the first calculation, so those aren't checked.", "levels_above_valence_band": {"(+3/+2)": {"VASP_eV": 0.35, "dft_eV": 0.33, "difference_as_percent_of_the_gap": -0.7}, "(+2/+1)": {"VASP_eV": 0.54, "dft_eV": 0.56, "difference_as_percent_of_the_gap": 0.7}, "(+1/0)": {"VASP_eV": 1.38, "dft_eV": 1.39, "difference_as_percent_of_the_gap": 0.1}, "(0/−1)": {"VASP_eV": 2.62, "dft_eV": 2.6, "difference_as_percent_of_the_gap": -0.7}, "(−1/−2)": {"VASP_eV": 3.06, "dft_eV": 3.02, "difference_as_percent_of_the_gap": -1.1}}, "formation_energy_from_the_elements_in_mid_gap": {"VASP_eV": 5.39, "dft_eV": 5.43, "difference_as_percent": 0.8}, "search_by_charge": {"+3": "It found no state more than 0.05 eV lower.", "+2": "It found no state more than 0.05 eV lower.", "+1": "It found no state more than 0.05 eV lower.", "0": "It found no state more than 0.05 eV lower.", "−1": "It found no state more than 0.05 eV lower.", "−2": "It found no state more than 0.05 eV lower."}}, "g0w0": {"method": "Our DFT code ran G₀W₀ from r²SCAN, without spin–orbit coupling, on the host's own cell, with a k-mesh of 4×4×4, and on the defect's closed shells, with the supercell's 54 sites and one k-point. A closed shell's quasiparticle gives the level with the atoms held, and our own code corrects that for the cell's size, taking its charge as a point. VASP's energy of the relaxation that follows is added where an electron leaves, and subtracted where one arrives. A level that takes several electrons at once is the mean of its steps. These levels weren't converged in the cell's size or checked against measurements, and a d or f level can depend strongly on the functional from which G₀W₀ starts.", "host's_gap_eV": 3.76, "levels": {"(+3/+2)": {"r²SCAN's_level_as_percent_of_HSE06's_gap": 10, "G₀W₀'s_level_above_its_valence_band_eV": 0.39, "as_percent_of_its_gap": 10, "steps": [{"from_charge": 2, "to_charge": 3, "G₀W₀'s_level_with_the_atoms_held_eV": -0.65, "r²SCAN's_relaxation_energy_eV": 0.93, "change_in_a_larger_supercell_eV": 0.1}]}, "(+2/+1)": {"r²SCAN's_level_as_percent_of_HSE06's_gap": 16, "G₀W₀'s_level_above_its_valence_band_eV": 0.87, "as_percent_of_its_gap": 23, "steps": [{"from_charge": 2, "to_charge": 1, "G₀W₀'s_level_with_the_atoms_held_eV": 1.6, "r²SCAN's_relaxation_energy_eV": 0.76, "change_in_a_larger_supercell_eV": 0.03}]}, "(−1/−2)": {"r²SCAN's_level_as_percent_of_HSE06's_gap": 91, "G₀W₀'s_level_above_its_valence_band_eV": 3.35, "as_percent_of_its_gap": 89, "steps": [{"from_charge": -2, "to_charge": -1, "G₀W₀'s_level_with_the_atoms_held_eV": 2.63, "r²SCAN's_relaxation_energy_eV": 0.65, "change_in_a_larger_supercell_eV": 0.06}]}}}}, "HSE06": {"method": {"name": "HSE06 supercell at one k-point, with the atoms relaxed from where r²SCAN left them after a search in PBEsol, and corrected for its size, with r²SCAN's changes of energy in a larger supercell of 128 atoms", "program": "Our DFT code, after the semilocal runs in VASP 6.6.1, with our own scripts for the search, the relaxations and the size correction", "known_error": "As it's run here, against 9 measured levels of interstitials (all in Si or Ge), this method was 0.13 eV off on average, or 12% of the gap (28% at worst), where guessing mid-gap is 26% off. Any that it didn't find in the gap (2) count as at its edge. That missed our pass mark, since it lacked over a fifth of the levels. It gave no value for 1 more. The tests of the method as it's run here weren't blind: the calculation, and our rules for which values count, were refined after results on those cases had been seen, though nothing was fitted to them."}, "values": {"host_band_gap_eV": 3.38, "stable_charges": [3, 2, 1, 0, -1, -2], "transition_levels": [{"charges": "+3/+2", "above_valence_band_eV": 0.5, "below_conduction_band_eV": 2.88}, {"charges": "+2/+1", "above_valence_band_eV": 0.68, "below_conduction_band_eV": 2.7}, {"charges": "+1/0", "above_valence_band_eV": 1.42, "below_conduction_band_eV": 1.96}, {"charges": "0/-1", "above_valence_band_eV": 2.54, "below_conduction_band_eV": 0.84}, {"charges": "-1/-2", "above_valence_band_eV": 3.05, "below_conduction_band_eV": 0.32}], "capture_of_a_carrier": {"charge_before": 1, "captures": "electron", "zero_phonon_line_eV": 1.96, "relaxation_energy_eV": 0.58, "mean_phonon_energy_meV": 55, "huang_rhys_factor": 10.7, "classical_barrier_to_nonradiative_capture_eV": 0.81, "emission_peak_if_radiative_eV": 1.38, "emission_width_at_300_K_eV": 0.47}}}, "DD-RSH-CAM": {"method": {"name": "DD-RSH-CAM supercell at one k-point, with the atoms relaxed from where r²SCAN left them after a search in PBEsol, and corrected for its size, with r²SCAN's changes of energy in a larger supercell of 128 atoms", "program": "Our DFT code, after the semilocal runs in VASP 6.6.1, with our own scripts for the search, the relaxations and the size correction", "known_error": "As it's run here, against 9 measured levels of interstitials (all in Si or Ge), this method was 0.23 eV off on average, or 20% of the gap (54% at worst), and mostly too high, where guessing mid-gap is 26% off. Any that it didn't find in the gap (2) count as at its edge. That missed our pass mark, since it lacked over a fifth of the levels. It gave no value for 1 more. The tests of the method as it's run here weren't blind: the calculation, and our rules for which values count, were refined after results on those cases had been seen, though nothing was fitted to them."}, "values": {"host_band_gap_eV": 4.09, "stable_charges": [4, 3, 2, 1, 0, -1, -2], "transition_levels": [{"charges": "+4/+3", "above_valence_band_eV": 0.23, "below_conduction_band_eV": 3.87}, {"charges": "+3/+2", "above_valence_band_eV": 0.95, "below_conduction_band_eV": 3.15}, {"charges": "+2/+1", "above_valence_band_eV": 1.06, "below_conduction_band_eV": 3.04}, {"charges": "+1/0", "above_valence_band_eV": 1.83, "below_conduction_band_eV": 2.26}, {"charges": "0/-1", "above_valence_band_eV": 3.04, "below_conduction_band_eV": 1.05}, {"charges": "-1/-2", "above_valence_band_eV": 3.51, "below_conduction_band_eV": 0.58}], "capture_of_a_carrier": {"charge_before": 1, "captures": "electron", "zero_phonon_line_eV": 2.26, "relaxation_energy_eV": 0.66, "mean_phonon_energy_meV": 63, "huang_rhys_factor": 10.5, "classical_barrier_to_nonradiative_capture_eV": 0.97, "emission_peak_if_radiative_eV": 1.6, "emission_width_at_300_K_eV": 0.52}}}}, "formation_energy_from_the_elements_in_mid_gap": {"about": "The guest comes from its element at 0 K, and any atom that it replaces returns to its own, so no compound limits their chemical potentials. The Fermi level is in the middle of HSE06's gap, and each method has its own lowest charge there. The elements have r²SCAN's structures and magnetic orders in each method, but for weak moments and moves worth under 0.05 eV, and any change that r²SCAN found in a larger supercell is added in each. Unless it's noted otherwise, the r²SCAN and rev-vdW-DF2 values are VASP's, shifted by our DFT code's difference from it on single points in r²SCAN. The HSE06 value comes from the same code and supercells as its levels, with no dispersion forces. The rev-vdW-DF2 value comes from single points in VASP on r²SCAN's structures and spins, at each charge within 0.5 eV of the lowest in r²SCAN. HSE06's and rev-vdW-DF2's formation energies haven't been checked against measurements.", "r²SCAN": {"program": "VASP, shifted towards our DFT code", "charge": 0, "energy_eV": 5.43}, "HSE06": {"program": "our DFT code", "charge": 0, "energy_eV": 5.76, "by_charge_with_fermi_level_at_valence_band_top_eV": {"+3": 3.16, "+2": 3.66, "+1": 4.34, "0": 5.76, "−1": 8.3, "−2": 11.35}}, "rev-vdW-DF2": {"program": "VASP, shifted towards our DFT code", "charge": 0, "energy_eV": 5.46}, "agreement": {"on_the_sign": "they agree", "spread_eV": 0.33, "spread_as_percent_of_the_mean_size": 6}}, "explaining_quantities": {"about": "These are for the first supercell, and the charges that came out stable, except those whose energy is only an estimate. Each functional relaxes from the last one's structure, and stops once it's predicted to gain under 8 meV more (16 in r²SCAN, after its first step), so distances may be a few hundredths of an Å off its own minimum, or still the last one's. One k-point can split bonds that should be equal, by as much as 6% for a soft centre in a narrow gap, and so a splitting of that size doesn't show a real distortion. A guest's move off its site may be false too. Orbitals are Kohn–Sham ones at the supercell's one k-point, which misses the band edges, and count from that functional's own valence-band top with no correction for the cell's charge, so they aren't transition levels. The nearest atoms needn't all be bonded.", "host_band_edges_on_r²SCAN's_structure_with_the_mean_potentials_aligned": {"r²SCAN": {"valence_band_top_eV": 0.0, "conduction_band_bottom_eV": 2.71}, "HSE06": {"valence_band_top_eV": -0.45, "conduction_band_bottom_eV": 2.92}}, "host_static_permittivity_in_r²SCAN_principal_values": [8.5, 8.5, 8.5], "r²SCAN": {"moments_and_shares": "within VASP's atomic spheres", "by_charge": {"+3": {"no_atom_moved_in_this_functional": true, "nearest_atoms_Å": {"S": [1.75, 1.75, 1.75], "Zn": [2.71]}, "largest_move_of_a_host_atom_Å": 0.48, "the_cell's_moment_μB": 1, "moment_on_the_guest_μB": 0.38, "highest_filled_orbital": {"eV": 0.7, "percent_on_the_guest": 34}, "lowest_empty_orbital": {"eV": 2.17, "percent_on_the_guest": 43}}, "+2": {"no_atom_moved_in_this_functional": true, "nearest_atoms_Å": {"S": [1.71, 1.72, 3.32], "Zn": [1.91]}, "largest_move_of_a_host_atom_Å": 0.99, "the_cell's_moment_μB": 0, "highest_filled_orbital": {"eV": 0.04, "percent_on_the_guest": 18}, "lowest_empty_orbital": {"eV": 1.21, "percent_on_the_guest": 43}}, "+1": {"nearest_atoms_Å": {"S": [1.6], "Zn": [2.01, 2.09, 3.23]}, "largest_move_of_a_host_atom_Å": 0.97, "the_cell's_moment_μB": 1, "moment_on_the_guest_μB": 0.2, "highest_filled_orbital": {"eV": 0.32, "percent_on_the_guest": 25}, "lowest_empty_orbital": {"eV": 1.43, "percent_on_the_guest": 24}}, "0": {"is_settled": false, "no_atom_moved_in_this_functional": true, "nearest_atoms_Å": {"S": [1.66], "Zn": [1.95, 2.01, 3.2]}, "largest_move_of_a_host_atom_Å": 0.87, "the_cell's_moment_μB": 2, "moment_on_the_guest_μB": 0.61, "highest_filled_orbital": {"eV": 1.2, "percent_on_the_guest": 46}, "lowest_empty_orbital": {"eV": 2.05, "percent_on_the_guest": 22}}, "-1": {"nearest_atoms_Å": {"S": [1.72], "Zn": [1.95, 2.04, 2.04]}, "largest_move_of_a_host_atom_Å": 1.31, "the_cell's_moment_μB": 1, "moment_on_the_guest_μB": 0.19, "highest_filled_orbital": {"eV": 1.52, "percent_on_the_guest": 22}, "lowest_empty_orbital": {"eV": 2.29, "percent_on_the_guest": 21}}, "-2": {"nearest_atoms_Å": {"S": [1.77], "Zn": [1.93, 1.96, 1.96]}, "largest_move_of_a_host_atom_Å": 1.61, "the_cell's_moment_μB": 0, "highest_filled_orbital": {"eV": 1.65, "percent_on_the_guest": 18}, "lowest_empty_orbital": {"eV": 3.64, "percent_on_the_guest": 0}}}}, "HSE06": {"moments_and_shares": "Hirshfeld's and Voronoi's, in our DFT code", "by_charge": {"+3": {"nearest_atoms_Å": {"S": [1.74, 1.74, 1.74], "Zn": [2.71]}, "largest_move_of_a_host_atom_Å": 0.48, "the_cell's_moment_μB": 1, "moment_on_the_guest_μB": 0.46, "highest_filled_orbital": {"eV": 0.76, "percent_on_the_guest": 32}, "lowest_empty_orbital": {"eV": 2.75, "percent_on_the_guest": 38}}, "+2": {"nearest_atoms_Å": {"S": [1.7, 1.71, 3.32], "Zn": [1.92]}, "largest_move_of_a_host_atom_Å": 1.0, "the_cell's_moment_μB": 0, "highest_filled_orbital": {"eV": 0.02, "percent_on_the_guest": 19}, "lowest_empty_orbital": {"eV": 1.94, "percent_on_the_guest": 44}}, "+1": {"nearest_atoms_Å": {"S": [1.59], "Zn": [2.03, 2.1, 3.25]}, "largest_move_of_a_host_atom_Å": 0.97, "the_cell's_moment_μB": 1, "moment_on_the_guest_μB": 0.29, "highest_filled_orbital": {"eV": 0.3, "percent_on_the_guest": 27}, "lowest_empty_orbital": {"eV": 2.16, "percent_on_the_guest": 26}}, "0": {"nearest_atoms_Å": {"S": [1.65], "Zn": [1.96, 2.02, 3.2]}, "largest_move_of_a_host_atom_Å": 0.85, "the_cell's_moment_μB": 2, "moment_on_the_guest_μB": 0.88, "highest_filled_orbital": {"eV": 1.23, "percent_on_the_guest": 49}, "lowest_empty_orbital": {"eV": 2.88, "percent_on_the_guest": 26}}, "-1": {"nearest_atoms_Å": {"S": [1.71], "Zn": [1.95, 2.04, 2.04]}, "largest_move_of_a_host_atom_Å": 1.32, "the_cell's_moment_μB": 1, "moment_on_the_guest_μB": 0.27, "highest_filled_orbital": {"eV": 1.61, "percent_on_the_guest": 28}, "lowest_empty_orbital": {"eV": 3.06, "percent_on_the_guest": 23}}, "-2": {"nearest_atoms_Å": {"S": [1.77], "Zn": [1.94, 1.96, 1.96]}, "largest_move_of_a_host_atom_Å": 1.63, "the_cell's_moment_μB": 0, "highest_filled_orbital": {"eV": 1.74, "percent_on_the_guest": 21}, "lowest_empty_orbital": {"eV": 4.36, "percent_on_the_guest": 0}}}}, "DD-RSH-CAM": {"moments_and_shares": "Hirshfeld's and Voronoi's, in our DFT code", "by_charge": {"+4": {"nearest_atoms_Å": {"S": [1.7, 1.7, 1.7], "Zn": [2.79]}, "largest_move_of_a_host_atom_Å": 0.51, "the_cell's_moment_μB": 0, "highest_filled_orbital": {"eV": -0.31, "percent_on_the_guest": 0}, "lowest_empty_orbital": {"eV": 2.3, "percent_on_the_guest": 36}}, "+3": {"nearest_atoms_Å": {"S": [1.74, 1.74, 1.74], "Zn": [2.71]}, "largest_move_of_a_host_atom_Å": 0.48, "the_cell's_moment_μB": 1, "moment_on_the_guest_μB": 0.48, "highest_filled_orbital": {"eV": 0.76, "percent_on_the_guest": 31}, "lowest_empty_orbital": {"eV": 3.47, "percent_on_the_guest": 36}}, "+2": {"nearest_atoms_Å": {"S": [1.69, 1.69, 3.31], "Zn": [1.96]}, "largest_move_of_a_host_atom_Å": 1.08, "the_cell's_moment_μB": 0, "highest_filled_orbital": {"eV": 0.03, "percent_on_the_guest": 20}, "lowest_empty_orbital": {"eV": 2.64, "percent_on_the_guest": 44}}, "+1": {"nearest_atoms_Å": {"S": [1.58], "Zn": [2.06, 2.13, 3.25]}, "largest_move_of_a_host_atom_Å": 0.97, "the_cell's_moment_μB": 1, "moment_on_the_guest_μB": 0.31, "highest_filled_orbital": {"eV": 0.42, "percent_on_the_guest": 28}, "lowest_empty_orbital": {"eV": 3.03, "percent_on_the_guest": 27}}, "0": {"nearest_atoms_Å": {"S": [1.65], "Zn": [1.97, 2.03, 3.19]}, "largest_move_of_a_host_atom_Å": 0.86, "the_cell's_moment_μB": 2, "moment_on_the_guest_μB": 0.92, "highest_filled_orbital": {"eV": 1.28, "percent_on_the_guest": 48}, "lowest_empty_orbital": {"eV": 3.72, "percent_on_the_guest": 27}}, "-1": {"nearest_atoms_Å": {"S": [1.7], "Zn": [1.96, 2.05, 2.05]}, "largest_move_of_a_host_atom_Å": 1.32, "the_cell's_moment_μB": 1, "moment_on_the_guest_μB": 0.3, "highest_filled_orbital": {"eV": 1.86, "percent_on_the_guest": 29}, "lowest_empty_orbital": {"eV": 3.86, "percent_on_the_guest": 24}}, "-2": {"nearest_atoms_Å": {"S": [1.76], "Zn": [1.95, 1.97, 1.97]}, "largest_move_of_a_host_atom_Å": 1.65, "the_cell's_moment_μB": 0, "highest_filled_orbital": {"eV": 1.92, "percent_on_the_guest": 24}, "lowest_empty_orbital": {"eV": 5.09, "percent_on_the_guest": 0}}}}}, "structure": {"host": {"relaxed_in": "r²SCAN", "relaxed_by": "our DFT code", "cell": {"a": 5.39}, "sites": [["Zn", "4a", 0, 0, 0], ["S", "4c", 0.25, 0.25, 0.25]], "starting_structure": "a measured one from the Crystallography Open Database"}, "defect_in_r²SCAN": {"supercell_vectors_Å": [[-8.085, 0.0, 8.085], [0.0, 8.085, 8.085], [-8.085, 8.085, 0.0]], "the_16_nearest_atoms_from_the_guest_by_charge_Å": {"+3": [["S", -1.44, -0.71, -0.69], ["S", 0.69, -0.7, 1.45], ["S", 0.72, 1.43, -0.71], ["Zn", -0.42, -2.64, 0.43], ["Zn", -0.41, 0.42, -2.65], ["Zn", 2.65, 0.42, 0.41], ["S", -1.81, 1.81, 1.81], ["Zn", -0.5, 3.18, 0.5], ["Zn", -3.19, 0.5, 0.51], ["Zn", -0.51, 0.51, 3.19], ["S", 0.98, -1.0, -3.69], ["S", 0.98, -3.7, -0.97], ["S", 3.69, -1.0, -0.98], ["Zn", 2.29, -2.3, -2.29], ["S", -1.81, 1.8, -3.68], ["S", 3.68, 1.8, 1.82]], "+2": [["S", 1.09, 0.71, 1.12], ["S", -1.11, 0.75, -1.07], ["Zn", 0.07, -1.91, 0.03], ["S", -1.4, -2.58, 1.55], ["S", 1.58, -2.61, -1.41], ["Zn", -2.72, 1.99, 0.28], ["Zn", 0.27, 1.98, -2.72], ["Zn", 2.82, 1.95, -0.12], ["Zn", -0.12, 1.95, 2.82], ["Zn", -2.54, -0.9, -2.52], ["S", 1.45, 3.31, -1.31], ["S", -1.33, 3.33, 1.47], ["Zn", -2.61, -0.96, 2.77], ["Zn", 2.77, -0.97, -2.62], ["Zn", 2.87, -1.02, 2.88], ["S", 1.43, 0.42, -3.92]], "+1": [["S", 1.54, 0.35, 0.21], ["Zn", -0.8, -1.27, -1.34], ["Zn", -0.91, 1.35, 1.3], ["Zn", 2.32, -1.58, 1.59], ["S", -2.07, -2.66, 0.0], ["Zn", 2.37, 1.72, -1.72], ["S", -2.1, -0.03, 2.68], ["S", -2.04, 0.09, -2.73], ["S", -2.08, 2.74, -0.1], ["S", 0.62, -2.6, -2.68], ["S", 0.59, 2.68, 2.61], ["S", 0.64, -2.65, 2.66], ["Zn", -3.47, -1.34, 1.32], ["S", 0.65, 2.76, -2.75], ["Zn", -3.45, 1.41, -1.42], ["Zn", -0.69, -4.01, 1.29]], "0, not settled": [["S", 1.63, -0.19, -0.29], ["Zn", -0.7, 1.31, 1.27], ["Zn", -0.76, -1.29, -1.34], ["Zn", 2.42, -1.51, 1.45], ["Zn", 2.43, 1.54, -1.59], ["S", -1.94, -0.02, 2.68], ["S", -1.93, 2.73, -0.08], ["S", -1.96, -2.73, 0.0], ["S", -1.95, 0.05, -2.79], ["S", 0.74, 2.65, 2.59], ["Zn", -3.29, -1.35, 1.33], ["S", 0.74, -2.63, -2.68], ["Zn", -3.28, 1.39, -1.41], ["S", 0.82, -2.67, 2.63], ["S", 0.82, 2.7, -2.74], ["Zn", -0.54, -1.32, 3.99]], "-1": [["S", -1.2, 0.19, 1.21], ["Zn", 0.9, 1.48, -0.9], ["Zn", -1.35, -1.09, -1.07], ["Zn", 1.07, -1.09, 1.35], ["S", 2.35, 0.3, -2.35], ["Zn", -1.95, 2.1, 1.95], ["S", 2.49, -2.47, 0.19], ["S", -0.19, -2.47, -2.49], ["S", -2.9, 0.25, -2.36], ["S", 2.37, 0.25, 2.9], ["S", -0.28, 2.98, -2.35], ["S", 2.36, 2.98, 0.28], ["S", -2.96, -2.4, 0.25], ["S", -0.25, -2.4, 2.96], ["Zn", 1.12, -1.04, -3.78], ["Zn", 3.78, -1.04, -1.12]], "-2": [["S", -1.25, 0.18, 1.25], ["Zn", 0.89, 1.46, -0.89], ["Zn", 1.25, -1.0, 1.14], ["Zn", -1.15, -0.99, -1.24], ["Zn", -1.89, 2.14, 1.86], ["S", 2.39, 0.35, -2.41], ["S", 2.67, -2.43, 0.0], ["S", -0.03, -2.42, -2.68], ["S", -0.04, -2.41, 2.77], ["S", -2.8, -2.39, 0.05], ["S", 2.53, 0.3, 2.75], ["S", -2.76, 0.3, -2.54], ["S", -0.14, 3.01, -2.48], ["S", 2.48, 3.02, 0.13], ["Zn", -1.38, -0.8, 3.8], ["Zn", 1.29, -3.75, -1.3]]}}}, "notes": {"on all the methods": ["Charges from +4 to −2 were calculated, in a supercell of 54 atoms whose images lie 11.4 Å apart. There, at one mean-value k-point, away from Γ, VASP relaxed 221 defect structures with PBEsol, and then, with r²SCAN, the best at each charge that the defect held. A relaxation stops, often at its first step in the second functional, once it is predicted to gain under 4 meV more in the first or 8 meV in the second (16 after its first step), and that gain is counted. One that runs out of steps may have up to 50 meV left. The size correction (after Kumagai and Oba) uses a static permittivity of 8.5. Of the structures in PBEsol, 160 began from random places, at charges of +4, +3, +2, +1, 0, −1 and −2, and 38 of these came to no usable end. An earlier best structure at each such charge was also relaxed further in PBEsol, towards a tolerance of 0.2 meV. Where PBEsol left other forms near the best there, the lowest few were relaxed in r²SCAN too. Last, 14 in PBEsol began from the best structure of a nearby charge. That stage found no clearly lower state that is counted. Since the first supercell's size can decide between close structures, two more of them, at a charge of +2, were relaxed in r²SCAN in a larger one too. No clearly lower state came of that.", "Only its likeliest places and some random ones were calculated, so a lower one may have been missed.", "A guest that takes a host atom's site, and leaves that atom between the others, can count as this defect too, but the search often misses such forms. The values aren't compared with those of the two as separate defects, which may cost less.", "At a charge of −2 it has in effect taken one S's site in the first supercell, so the atom without a site is the host's.", "Only the nearest neighbours are listed, so longer bonds may be left out.", "Every value leaves out spin–orbit coupling, which in r²SCAN narrows the host's gap by 0.02 eV (1%).", "The host was relaxed with its symmetry kept. On a coarser k-mesh that both codes took, VASP's gap with the supercell's PAW files differs from our DFT code's in HSE06 by −0.023 eV (−0.7%), and in DD-RSH-CAM by −0.018 eV (−0.4%).", "DD-RSH-CAM's share of exact exchange comes from the electronic permittivity in r²SCAN, and wasn't made self-consistent. Fitted to the screening in the random-phase approximation on r²SCAN's bands, its inverse range is 1.30 Å⁻¹.", "The search can still miss a lower structure. In 91 settled defects of a random sample, twelve further random starting structures at each charge that they held lowered the least energy at some Fermi level by over 0.1 eV in 11, in r²SCAN's first supercell. The median of those falls was 0.4 eV (17% of the gap), and the largest 1.9 eV. Counting unstable charges too, 27 of 424 states fell by over 0.1 eV. This record's search had one more round than was tested there, and how often that still misses a structure wasn't measured.", "To scale any error here, 0.1 eV is 3% of this crystal's gap in HSE06. The tests and other runs of ours that the methods' notes cite mostly used earlier builds of the programs."], "on r²SCAN": ["Aligned by the mean electrostatic potential, HSE06's valence-band top lies 0.45 eV below r²SCAN's, and its conduction-band bottom 0.21 eV above r²SCAN's, whose gap is 2.71 eV with the supercell's settings. Unless it is said below, a deep level stays put while those edges move, so its depth changes by that edge's shift.", "With r²SCAN, VASP also relaxed the states that are stable or nearly so in a larger supercell, of 128 atoms whose images lie 15.2 Å apart, and corrected them likewise. That changed their energies by −0.26 eV at +4, −0.17 eV at +3, −0.06 eV at +2, −0.04 eV at +1, −0.06 eV at 0, +0.02 eV at −1 and +0.08 eV at −2. The results include those changes, while the structures and the relaxation that follows a capture are the first cell's. Any other charge takes the change of the nearest one that was repeated. Counting from the valence-band top, the first cell alone gave (+3/+2) at 0.25 eV; (+2/+1) at 0.51 eV; (+1/0) at 1.41 eV; (0/−1) at 2.54 eV; (−1/−2) at 3.00 eV. A still larger cell might move (+3/+2) by up to as much again, either way.", "At a charge of +2, it has 2 S at 1.71 Å and 1 Zn at 1.91 Å, and one Zn atom has moved 1.0 Å away from it. At a charge of +1, with one unpaired electron and 66% of the atoms' spin on one S and one C, it has 1 S at 1.60 Å, and one S atom has moved 1.0 Å away from it. At a charge of +3, with one unpaired electron and 68% of the atoms' spin on one C, it has 3 S at 1.75 Å. At a charge of 0, with two unpaired electrons and 49% of the atoms' spin on one C, it has 1 S at 1.66 Å and 2 Zn at 1.95 to 2.01 Å, and one S atom has moved 0.9 Å away from it. At a charge of −1, with one unpaired electron and 68% of the atoms' spin on one S and one C, it has 1 S at 1.72 Å and 3 Zn at 1.95 to 2.04 Å, and one S atom has moved 1.3 Å away from it.", "The atoms then move, by 3.8 amu^½ Å in mass-weighted distance, and give 0.60 eV to phonons, so the emission peaks at 1.40 eV. Of that relaxation, 0.14 eV is the correction for the cell's size, mostly for the ions' polarisation beyond it. The motion and its forces are only those within the cell. By the forces that set off that motion, the phonons' mean energy is 49 meV, and so the Huang–Rhys factor is 12. That makes the band 0.40 eV wide at half its height in the cold, and 0.47 eV at 300 K. The two states' parabolas cross 0.82 eV up, which is the classical barrier to capture without light. Any error in HSE06's gap passes into these energies. Stiff modes rule the phonons' mean energy, so the Huang–Rhys factor is a lower bound. In our tests of an earlier version of this method in GaN, emission peaks were 0.15 to 0.9 eV too low, or 4 to 26% of its gap.", "The spin isn't settled, since in the first supercell, with no unpaired electrons the charge of 0 lies only about 0.13 eV higher than with two.", "At a charge of +4, where it isn't stable, the last carriers may be the band's own, which only so small a cell holds near the defect. The size correction reaches 3.3 eV in the first supercell, so the energy at a charge of +4 and +3 is less sure. The level (+3/+2) lies inside r²SCAN's own valence band, and would leave the gap if it moved with that edge to HSE06's. The charge +2 is stable by only 0.10 eV, which is within this method's error, so it may not be stable at all. Its structure at a charge of −2 isn't described here, and may differ by bonds that are broken or made. HSE06 often makes so wide a gap too narrow, by a few tenths of an eV or, in the widest, by over 2 eV, so levels may lie further from one edge or both than is given, and one just inside the true gap may be missed. The edges' error also passes into the formation energies of charged states, and of those with a shallow or localised carrier.", "The chemical potentials rest on energies at 0 K in r²SCAN, by our DFT code, of the elements, the host and any competing phases, each relaxed within its symmetry and searched for lower magnetic states in small cells. Those phases were picked from lists of known and predicted crystals by earlier calculations and learned potentials' estimates, so one may have been missed. Unmeasured cells that seem to be only the host with a little of the guest weren't counted."], "on HSE06": ["Our DFT code then relaxed the perfect cell and eight of the defect's structures in HSE06, on the same lattice. The perfect cell's atoms hardly moved. The valence-band top is the perfect cell's highest level, moved by HSE06's step from its k-point to the true top, and the gap of 3.4 eV is HSE06's by our DFT code.", "At each structure's end our DFT code searched for a lower electronic state, with the net spin free. The atoms were held in that search, so it can miss a state that is lower only once they have moved. For the states that count it found none more than 0.03 eV lower.", "With r²SCAN, VASP also relaxed the states that are stable or nearly so in a larger supercell, of 128 atoms whose images lie 15.2 Å apart, and corrected them likewise. That changed their energies by −0.26 eV at +4, −0.17 eV at +3, −0.06 eV at +2, −0.04 eV at +1, −0.06 eV at 0, +0.02 eV at −1 and +0.08 eV at −2. HSE06 wasn't run in that cell, and its energies at those charges are given the same changes. A still larger cell might move a level by up to as much again, either way. Any other charge takes the change of the nearest one that was repeated.", "As the Fermi level rises through the gap, the defect's charge goes from +3 to +2, then +1, then 0, then −1, then −2. (+3/+2) lies 0.50 eV above the valence-band top and 2.88 eV below the conduction-band bottom. (+2/+1) lies 0.68 eV above the valence-band top and 2.70 eV below the conduction-band bottom. (+1/0) lies 1.42 eV above the valence-band top and 1.96 eV below the conduction-band bottom. (0/−1) lies 2.54 eV above the valence-band top and 0.84 eV below the conduction-band bottom. (−1/−2) lies 3.05 eV above the valence-band top and 0.32 eV below the conduction-band bottom.", "Counting from the valence-band top, the study from r²SCAN's energies, in the same gap, has (+3/+2) at 0.35 eV; (+2/+1) at 0.54 eV; (+1/0) at 1.38 eV; (0/−1) at 2.62 eV; (−1/−2) at 3.06 eV.", "At a charge of +2, it has 2 S at 1.70 Å and 1 Zn at 1.92 Å, and one Zn atom has moved 1.0 Å away from it. At a charge of +3, with one unpaired electron and 46% of the atoms' spin on one C, it has 3 S at 1.74 Å. At a charge of +1, with one unpaired electron and 68% of the atoms' spin on one S and one C, it has 1 S at 1.59 Å, and one S atom has moved 1.0 Å away from it. At a charge of 0, with two unpaired electrons and 69% of the atoms' spin on one C and one S, it has 1 S at 1.65 Å and 1 Zn at 1.96 Å, and one S atom has moved 0.9 Å away from it. At a charge of −1, with one unpaired electron and 65% of the atoms' spin on one S and one C, it has 1 S at 1.71 Å and 3 Zn at 1.95 to 2.04 Å, and one S atom has moved 1.3 Å away from it.", "The defect's own relaxation in HSE06 gained 0.01 eV at +4, 0.01 eV at +3, 0.02 eV at +2, 0.02 eV at +1, 0.01 eV at 0, 0.01 eV at −1 and 0.01 eV at −2.", "At a charge of +1 the defect can capture an electron from the conduction-band bottom, which frees 1.96 eV. The atoms then move, by 3.0 amu^½ Å in mass-weighted distance, and give 0.58 eV to phonons, so the emission peaks at 1.38 eV. Of that relaxation, 0.14 eV is the correction for the cell's size, mostly for the ions' polarisation beyond it. The motion and its forces are only those within the cell. By the forces that set off that motion, the phonons' mean energy is 55 meV, and so the Huang–Rhys factor is 11. That makes the band 0.42 eV wide at half its height in the cold, and 0.47 eV at 300 K. The two states' parabolas cross 0.81 eV up, which is the classical barrier to capture without light. Any error in HSE06's gap passes into these energies. The two charges' structures weren't found in matching places and orientations, and copies that are alike in the crystal can differ in energy in this supercell at its one k-point. So the final state was relaxed again from its copy nearest the initial structure, and ended 0.06 eV higher. The forces lead towards that copy, so the relaxation and distance above are to it. Stiff modes rule the phonons' mean energy, so the Huang–Rhys factor is a lower bound. This hybrid's light, as it's calculated here, wasn't checked against measurement.", "The charge +2 is stable by only 0.09 eV, which is within this method's error, so it may not be stable at all. HSE06 often makes so wide a gap too narrow, by a few tenths of an eV or, in the widest, by over 2 eV, so levels may lie further from one edge or both than is given, and one just inside the true gap may be missed.", "The search can miss holes that are trapped on separate anions, and the hybrid was given a further start for them only where its notes say so, on one choice of atoms. So a state with several holes may lie lower than any here, by some tenths of an eV or more, which would move or add levels on the valence band's side."], "on DD-RSH-CAM": ["Our DFT code then relaxed the perfect cell and eight of the defect's structures in DD-RSH-CAM, on the same lattice. The perfect cell's atoms hardly moved. The valence-band top is the perfect cell's highest level, moved by DD-RSH-CAM's step from its k-point to the true top, and the gap of 4.1 eV is DD-RSH-CAM's by our DFT code. DD-RSH-CAM's share of exact exchange falls from 100% at short range to 18% at long range, which is the inverse of the crystal's electronic permittivity, and is half way between at 0.4 Å.", "At each structure's end our DFT code searched for a lower electronic state, with the net spin free. The atoms were held in that search, so it can miss a state that is lower only once they have moved. For the states that count it found none more than 0.03 eV lower.", "With r²SCAN, VASP also relaxed the states that are stable or nearly so in a larger supercell, of 128 atoms whose images lie 15.2 Å apart, and corrected them likewise. That changed their energies by −0.26 eV at +4, −0.17 eV at +3, −0.06 eV at +2, −0.04 eV at +1, −0.06 eV at 0, +0.02 eV at −1 and +0.08 eV at −2. DD-RSH-CAM wasn't run in that cell, and its energies at those charges are given the same changes. A still larger cell might move a level by up to as much again, either way. Any other charge takes the change of the nearest one that was repeated.", "As the Fermi level rises through the gap, the defect's charge goes from +4 to +3, then +2, then +1, then 0, then −1, then −2. (+4/+3) lies 0.23 eV above the valence-band top and 3.87 eV below the conduction-band bottom. (+3/+2) lies 0.95 eV above the valence-band top and 3.15 eV below the conduction-band bottom. (+2/+1) lies 1.06 eV above the valence-band top and 3.04 eV below the conduction-band bottom. (+1/0) lies 1.83 eV above the valence-band top and 2.26 eV below the conduction-band bottom. (0/−1) lies 3.04 eV above the valence-band top and 1.05 eV below the conduction-band bottom. (−1/−2) lies 3.51 eV above the valence-band top and 0.58 eV below the conduction-band bottom.", "Counting from the valence-band top, the study from r²SCAN's energies, in HSE06's gap of 3.4 eV, has (+3/+2) at 0.35 eV; (+2/+1) at 0.54 eV; (+1/0) at 1.38 eV; (0/−1) at 2.62 eV; (−1/−2) at 3.06 eV.", "At a charge of +2, it has 2 S at 1.69 Å and 1 Zn at 1.96 Å, and one Zn atom has moved 1.1 Å away from it. At a charge of +3, with one unpaired electron and 48% of the atoms' spin on one C, it has 3 S at 1.74 Å. At a charge of +1, with one unpaired electron and 70% of the atoms' spin on one S and one C, it has 1 S at 1.58 Å, and one S atom has moved 1.0 Å away from it. At a charge of +4, it has 3 S at 1.70 Å. At a charge of 0, with two unpaired electrons and 71% of the atoms' spin on one C and one S, it has 1 S at 1.65 Å and 1 Zn at 1.97 Å, and one S atom has moved 0.9 Å away from it.", "The defect's own relaxation in DD-RSH-CAM gained 0.03 eV at +4, 0.04 eV at +3, 0.05 eV at +2, 0.03 eV at +1, 0.03 eV at 0, 0.03 eV at −1 and 0.04 eV at −2.", "At a charge of +1 the defect can capture an electron from the conduction-band bottom, which frees 2.26 eV. The atoms then move, by 3.1 amu^½ Å in mass-weighted distance, and give 0.66 eV to phonons, so the emission peaks at 1.60 eV. Of that relaxation, 0.15 eV is the correction for the cell's size, mostly for the ions' polarisation beyond it. The motion and its forces are only those within the cell. By the forces that set off that motion, the phonons' mean energy is 63 meV, and so the Huang–Rhys factor is 11. That makes the band 0.48 eV wide at half its height in the cold, and 0.52 eV at 300 K. The two states' parabolas cross 0.97 eV up, which is the classical barrier to capture without light. Any error in DD-RSH-CAM's gap passes into these energies. The two charges' structures weren't found in matching places and orientations, and copies that are alike in the crystal can differ in energy in this supercell at its one k-point. So the final state was relaxed again from its copy nearest the initial structure, and ended 0.07 eV higher. The forces lead towards that copy, so the relaxation and distance above are to it. Stiff modes rule the phonons' mean energy, so the Huang–Rhys factor is a lower bound. This hybrid's light, as it's calculated here, wasn't checked against measurement.", "That near the valence-band top, and at so high a charge, (+4/+3) may not lie in the gap at all, given the error of the correction for the cell's size.", "The charge +2 is stable by only 0.06 eV, which is within this method's error, so it may not be stable at all.", "The search can miss holes that are trapped on separate anions, and the hybrid was given a further start for them only where its notes say so, on one choice of atoms. So a state with several holes may lie lower than any here, by some tenths of an eV or more, which would move or add levels on the valence band's side."]}, "run_times": ["HSE06 single point, with a search for lower states, in our DFT code, 2 runs (54 to 55 atoms): 178 to 272 s each on 8 vCPUs (AMD EPYC, Intel Xeon).", "HSE06 relaxation, with a search for lower states, in our DFT code, 10 runs (54 to 55 atoms): 98 to 1,356 s each on 8 vCPUs (AMD EPYC, Intel Xeon).", "HSE06 band edges of the host in our DFT code (2 atoms): 11 s on 16 vCPUs (Intel Xeon).", "DD-RSH-CAM single point, with a search for lower states, in our DFT code, 2 runs (54 to 55 atoms): 226 to 340 s each on 8 vCPUs (AMD EPYC, Intel Xeon).", "DD-RSH-CAM relaxation, with a search for lower states, in our DFT code, 10 runs (54 to 55 atoms): 149 to 2,155 s each on 8 vCPUs (AMD EPYC, Intel Xeon).", "DD-RSH-CAM band edges of the host in our DFT code (2 atoms): 15 s on 16 vCPUs (Intel Xeon).", "HSE06 single point of a reference in our DFT code (4 atoms): 16 s on 8 vCPUs (AMD EPYC).", "r²SCAN single point, with a search for lower states, in our DFT code, 7 runs (54 to 55 atoms): 36 to 67 s each on 8 vCPUs (AMD EPYC, Intel Xeon).", "r²SCAN single point of a reference in our DFT code (4 atoms): 4 s on 8 vCPUs (AMD EPYC).", "G₀W₀ of the host in our DFT code (2 atoms): 15 s on 16 vCPUs (Intel Xeon).", "G₀W₀ of a doped supercell in our DFT code, 2 runs (55 atoms): 45 to 46 s each on 16 vCPUs (AMD EPYC)."]}